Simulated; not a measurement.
{"formula": "CuMg2GaSe4", "space_group": "I-42m", "property": "effective masses", "method": {"name": "r²SCAN without spin–orbit coupling or phonons, as the bare bands' conductivity masses, averaged over each edge's carriers at 300 K", "program": "The DFT code and BoltzTraP2 26.3.1", "known_error": "In our tests against HSE06 with spin–orbit coupling, r²SCAN's mean masses were 8% off for the electrons of 12 semiconductors and 13% off for the holes of nine, which were mostly too light."}, "notes": ["A carrier's mass is the harmonic mean over directions.", "The distance to the next band is the least at one k-point, among the states within 0.1 eV of the edge.", "The remaining notes are on the crystal's structure and ground state.", "r²SCAN puts Cu's and Ag's filled d levels too high, so such a compound's gap is typically 0.6 to 1.1 eV too narrow, and can close."], "values": {"electron_mass_mₑ": 0.18, "electron_masses_by_direction_mₑ": {"in the ab plane": 0.18, "along c": 0.19}, "electron_density_of_states_mass_mₑ": 0.17, "effective_density_of_conduction_states_at_300_K_per_cm3": 1.8e+18, "conduction_bottom_at": "Γ", "distance_to_the_next_conduction_band_eV": 1.08, "hole_mass_mₑ": 1.8, "hole_masses_by_direction_mₑ": {"in the ab plane": 1.8, "along c": 1.7}, "hole_density_of_states_mass_mₑ": 2.1, "effective_density_of_valence_states_at_300_K_per_cm3": 7.8e+19, "valence_top_at": "Γ", "distance_to_the_next_valence_band_eV": 0.01}, "structure": {"cell": {"a": 5.778, "c": 11.507}, "sites": [["Cu", "2a", 0, 0, 0], ["Mg", "4d", 0, 0.5, 0.25], ["Ga", "2b", 0, 0, 0.5], ["Se", "8i", 0.2483, 0.2483, 0.3837]], "relaxed_in": "r²SCAN", "starting_structure": "a calculated one, made by putting other elements into a structure from the Materials Project or the Crystallography Open Database and relaxing it with the learned potential PET-OMat"}, "ground_state": {"method": "r²SCAN", "program": "dft", "energy_above_hull_meV_per_atom": 30, "magnetic_order": "none"}, "run_times": {"this_property": ["r²SCAN single point with band energies, 2 runs (8 atoms, 75 k-points): 8 s (bands at 30 k-points) and 30 s (bands at 106 k-points) on 4 vCPUs (AMD EPYC).", "r²SCAN single point with band energies, 4 runs (8 atoms, 75 k-points): from 11 s (bands at 160 k-points) to 17 s (bands at 320 k-points) on 16 vCPUs (AMD EPYC), summing to 59 s.", "BoltzTraP2, band interpolation and Boltzmann transport (8 atoms, 4 bands, 518 irreducible k-points): 16 s on 4 vCPUs (AMD EPYC).", "Together these used 19 vCPU-minutes."]}}